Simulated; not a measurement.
{"formula": "HfRhIrGa", "space_group": "I-4m2", "property": "orbital make-up of the electronic states", "method": {"name": "r²SCAN, with Löwdin's projections of the states", "program": "our DFT code", "known_error": "In our tests on 61 crystals, our DFT code and VASP agreed within 0.05 eV on a centre and 1 point on a share nine times in ten, but another choice of orbitals often changes a share by 10 to 60% of itself, and typically moves a centre by 0.1 eV, or by 0.3 for an early metal's d and 0.7 for a metal's p."}, "notes": ["Our DFT code projects the states on free atoms' orbitals, made orthogonal by Löwdin's method, and our own script averages over energy, so counts and shares are approximate.", "A shell's centre is the mean energy of the middle 80% of its filled states, over all its element's atoms, and its marks are the means around their 10% and 90% points. Its count includes its share of the bonds, so a formally empty shell has one too.", "Energies are from the Fermi level, and states are counted down to −12 eV, or −17 for Hf 5d, Ga 4s and Ga 4p. A shell may have gaps between its marks, so its centre is a mean and needn't be a level. Weight in a distant band can pull a mark far out, and the centre too.", "Densities of states are of both spins, and are converged to about 5%, except beside narrow peaks and in dips. Those at the Fermi level are averaged over about 0.1 eV, so beside a steep edge they take in its tail.", "The rest of the states lies in shells that aren't named, such as most elements' outer s, or in no orbital, as between the atoms. Most metals' empty p shells aren't projected on, so their neighbours' counts and shares take in part of that weight.", "These states are calculated without spin–orbit coupling, which would split Hf 5d and Ir 5d."], "structure": {"cell": {"a": 4.204, "c": 6.988}, "sites": [["Hf", "2a", 0, 0, 0], ["Rh", "2c", 0, 0.5, 0.25], ["Ir", "2d", 0, 0.5, 0.75], ["Ga", "2b", 0, 0, 0.5]], "relaxed_in": "r²SCAN", "starting_structure": "a calculated one from the Alexandria database"}, "values": {"filled_shells": {"Hf 5d": {"electrons_per_atom": 2.9, "centre_eV": -3.53, "lower_mark_eV": -6.6, "upper_mark_eV": -1.1}, "Rh 4d": {"electrons_per_atom": 8.3, "centre_eV": -3.01, "lower_mark_eV": -5.0, "upper_mark_eV": -1.4}, "Ir 5d": {"electrons_per_atom": 8.0, "centre_eV": -3.24, "lower_mark_eV": -5.1, "upper_mark_eV": -1.5}, "Ga 4s": {"electrons_per_atom": 1.1, "centre_eV": -7.61, "lower_mark_eV": -9.3, "upper_mark_eV": -2.0}, "Ga 4p": {"electrons_per_atom": 2.3, "centre_eV": -4.08, "lower_mark_eV": -6.4, "upper_mark_eV": -1.0}}, "states_at_the_fermi_level_per_eV_per_atom": 0.21, "mean_states_per_eV_per_atom_in_ranges_from_the_fermi_level": {"−1.5 to 0 eV": 0.43, "−0.3 to 0 eV": 0.23, "0 to 0.3 eV": 0.21, "0 to 1.5 eV": 0.47}, "shares_at_the_fermi_level_percent": {"Hf 5d": 26, "Rh 4d": 25, "Ir 5d": 20, "Ga 4p": 18, "Ga 4s": 2, "the rest": 9}, "states_at_the_fermi_level_per_eV_per_atom_of_its_element": {"Hf 5d": 0.22, "Rh 4d": 0.21, "Ir 5d": 0.16, "Ga 4s": 0.019, "Ga 4p": 0.15}}, "ground_state": {"method": "r²SCAN", "program": "our DFT code", "energy_above_hull_meV_per_atom": 0, "magnetic_order": "none"}, "notes_on_the_results": {"notes": ["Within 1.5 eV of the Fermi level the density of states, per eV and atom and averaged over about 0.1 eV, is highest (1.10) at +1.20 eV. It stays above half of that from +0.98 to +1.38 eV. Within 1.5 eV of the Fermi level it is lowest (0.21) at the Fermi level.", "The remaining notes are on the crystal's structure and ground state.", "The crystal's relaxation began in space group F-43m with 4 atoms in the primitive cell, and didn't keep that symmetry."]}, "run_times": {"this_property": ["Our DFT code, r²SCAN single point with density of states (8 atoms, 405 k-points, 2,560-point k-mesh for the density of states): 55 s on 16 vCPUs (Intel Xeon)."]}}